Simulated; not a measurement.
{"material": "amorphous SiO₂/largely crystalline HfO₂ with an oxide layer of 50% Dy and 50% Hg", "family": "dipole layers between amorphous silica and largely crystalline hafnia", "design": {"dopant": "Hg", "codopant": "Dy", "share": 50}, "added_cations_1e14_per_cm2": {"Dy": 3.63, "Hg": 3.63}, "method": "Learned potentials made this structure. NEP89 quenched the two films, and PET-MAD relaxed them, and then, with every mass set to 25 u, melted the middle of the stack at 5000 K, held it at 3200 K for 4.5 ps, cooled it to 1400 K in 9 ps and then to 100 K, and relaxed it. r²SCAN in our DFT code at 500 eV (PAW, Γ point, dipole correction) then relaxed it for up to 12 steps, towards 0.12 eV/Å. Atoms tagged 0 stayed where the potentials put them, and those tagged 2 moved as one body. The undoped stacks' and crystalline oxides' values were calculated beforehand in our DFT code, with the same PAW files. A threshold shift is the vacuum step of a blank, which is the same stack with a layer of HfO₂, less this stack's. The learned potential is poor for open 4f shells, so it melted Y in place of Dy, and only the DFT relaxation tells the two apart. There Dy is trivalent, with its 4f electrons held in the core, so their levels are left out of the gap.", "check_against_measurements": "This method missed its check: for six elements, differences between mean shifts were 0.32 V off, where 0.25 was allowed and predicting no change gives 0.44. That supports a large change's direction, and not its size. The other quantities are unchecked. Measured with Dy alone, in other stacks: about −0.25 V from a 1 nm cap, of which an unknown share reached the interface (Van Elshocht et al., Journal of Vacuum Science and Technology B 27, 209, 2009). No measured shift was compared for Hg.", "limits": "There is no silicon channel, gate metal or fixed charge, and the layer was put at the interface by hand. The potentials have no explicit long-range electrostatics. PET-MAD's energies favour large dipoles more than r²SCAN's do, so it probably exaggerates differences between layers. The slab's free faces can set its gap. The melt's height is fixed by an assumed volume for each oxide, which the added thickness mostly repeats.", "note": "This is one small glass. Its step scatters from glass to glass by 0.6 to 1.2 V, depending on the layer, so only the mean of many is a prediction. A state's shares are as our DFT code divides it among the atoms, and another division would give other shares.", "caution": "Some of these results are doubtful; see the notes after them.", "zero_of_the_shifts": "The blank only adds HfO₂ to HfO₂, which should shift nothing, yet its vacuum step lies 0.26 ± 0.05 V from that of the stack with no layer, for an unknown cause. So the zero of these shifts is unsure by about that much, and those from the blank were mostly more negative than the measured ones.", "r2SCAN": {"vacuum_step_hafnia_less_silica_eV": -1.328, "slab_gap_eV": 4.024, "highest_filled_state_shares": {"Si": 0.02, "O": 0.7, "Hf": 0.02, "Dy": 0.0, "Hg": 0.26}, "lowest_empty_state_shares": {"Si": 0.06, "O": 0.55, "Hf": 0.01, "Dy": 0.02, "Hg": 0.36}, "threshold_shift_V": -1.074, "largest_force_left_eV_per_angstrom": 0.227, "dopants": {"Dy": {"effective_coordination_number": 6.51, "oxygen_bond_angstrom": 2.335, "share_of_its_oxygens_on_Si": 0.57, "share_of_its_oxygens_on_Hf": 0.61}, "Hg": {"effective_coordination_number": 1.74, "oxygen_bond_angstrom": 2.067, "share_of_its_oxygens_on_Si": 1.0, "share_of_its_oxygens_on_Hf": 0.0}}, "Si_O_Si_bridges": 38, "oxygens_on_one_Si": 20, "O_O_bonds": 1}, "structure_from_the_learned_potentials": {"cell_angstrom": [10.5, 10.5, 29.0], "elements": "Si O O O O O Si Si Si O O Si O O O O Si O Si O O Si Si O O O Si O O Si O O Si Si O Si O Si O O Si Si Si O O O O O Si O O O O O O O O O Si O O O Si O Si O Si O O O Si O Hf Hf Hf O O O O O O O O O O O O Hf Hf Hf O O Hf Hf Hf O Hf Hf O Hf Hf O O O O O Hf O O O Hf Hf O Hf O O O Hf O Hf O O O O O O O O Hf O O O O O O Hf Hf Hf O Hf O O O O Dy O Hg Hg Dy O O O O O O O Dy O Hg Dy Hg O", "tags": "111000101110100101011000000101000111100011001001010100101011011010010101222211222112211111121122212121211122111121112212211112222212212122211122111111111111111111", "positions_angstrom": [[1.782, 3.816, 10.886], [8.954, 5.238, 9.797], [7.35, 10.05, 12.545], [1.648, 9.165, 5.535], [3.771, 7.743, 5.157], [7.476, 1.032, 5.798], [1.411, 4.581, 16.245], [8.667, 5.42, 8.211], [8.238, 7.114, 15.354], [3.993, 0.171, 9.463], [6.035, 3.986, 12.159], [5.131, 8.196, 5.944], [10.469, 8.724, 11.579], [7.151, 5.95, 8.091], [3.136, 3.356, 7.1], [8.163, 6.425, 13.838], [9.757, 3.975, 6.188], [6.731, 7.158, 15.928], [4.71, 3.02, 7.072], [5.204, 9.602, 15.129], [1.863, 4.286, 9.309], [0.182, 9.459, 6.151], [2.316, 7.725, 5.853], [6.136, 0.165, 7.82], [9.752, 8.157, 5.813], [8.655, 4.036, 7.377], [6.038, 0.501, 6.26], [5.01, 9.523, 11.524], [9.465, 2.635, 5.383], [0.879, 1.647, 11.22], [4.958, 1.707, 6.134], [1.26, 6.576, 5.434], [10.224, 6.617, 5.998], [3.725, 9.416, 10.543], [0.264, 4.021, 15.247], [6.118, 0.198, 11.788], [2.439, 9.472, 11.549], [5.891, 5.716, 7.102], [1.317, 1.88, 8.402], [0.708, 3.971, 6.906], [5.356, 1.045, 9.045], [5.931, 2.917, 13.376], [0.189, 0.71, 8.56], [9.818, 6.382, 7.57], [7.33, 2.697, 14.202], [0.458, 9.828, 7.727], [9.933, 0.17, 5.435], [5.621, 1.352, 12.867], [9.016, 1.282, 6.151], [0.895, 0.735, 12.545], [6.062, 6.858, 5.928], [0.109, 0.646, 10.159], [9.345, 1.273, 7.772], [4.539, 5.926, 7.994], [3.656, 7.954, 9.772], [2.402, 7.455, 7.463], [2.294, 4.938, 11.843], [9.585, 5.311, 5.26], [1.036, 9.586, 12.426], [2.396, 2.257, 10.951], [4.741, 8.423, 7.515], [4.602, 10.047, 17.854], [10.084, 9.703, 15.015], [5.104, 2.772, 8.616], [4.561, 0.045, 16.244], [5.697, 9.625, 5.437], [1.774, 3.389, 7.971], [0.252, 3.169, 11.267], [5.662, 4.224, 6.502], [8.817, 8.658, 15.12], [3.788, 7.325, 8.27], [6.315, 1.003, 10.353], [4.44, 4.546, 23.403], [7.94, 9.799, 23.421], [6.19, 1.882, 22.307], [7.94, 0.767, 22.029], [2.741, 7.39, 20.158], [9.79, 9.872, 19.594], [6.192, 8.504, 23.791], [4.441, 3.293, 21.818], [7.944, 8.548, 21.836], [7.807, 10.172, 18.004], [6.17, 9.921, 19.94], [6.188, 5.694, 23.836], [6.187, 0.448, 23.843], [4.206, 4.684, 17.869], [7.786, 2.135, 18.353], [2.704, 6.16, 18.303], [4.516, 8.624, 19.697], [4.608, 3.218, 16.343], [6.171, 7.425, 20.201], [4.44, 0.766, 22.021], [9.639, 6.143, 18.466], [0.901, 3.396, 19.621], [4.44, 9.8, 23.418], [0.94, 0.767, 22.022], [0.94, 4.548, 23.409], [7.936, 3.589, 19.716], [4.442, 8.546, 21.835], [6.215, 0.891, 18.58], [7.939, 4.546, 23.407], [1.633, 9.679, 18.113], [2.69, 0.45, 23.839], [1.006, 1.843, 18.126], [6.116, 2.132, 20.233], [0.899, 7.17, 18.332], [2.692, 7.136, 22.316], [9.687, 3.254, 23.782], [9.703, 2.118, 20.056], [8.02, 7.365, 18.304], [4.387, 3.603, 19.712], [1.018, 8.699, 19.681], [9.693, 8.506, 23.792], [7.968, 8.77, 19.668], [9.776, 4.682, 19.952], [2.498, 3.344, 16.135], [7.941, 6.022, 22.023], [9.689, 1.885, 22.311], [4.337, 7.329, 18.113], [9.692, 7.137, 22.317], [2.692, 5.695, 23.836], [2.981, 9.98, 20.095], [3.1, 0.744, 16.21], [9.679, 7.408, 20.216], [2.582, 4.684, 19.793], [2.691, 3.255, 23.774], [0.936, 3.294, 21.825], [9.691, 0.45, 23.843], [2.69, 1.883, 22.305], [7.94, 3.294, 21.822], [2.245, 5.951, 16.261], [9.69, 5.695, 23.837], [0.942, 6.019, 22.022], [2.635, 2.153, 20.152], [0.94, 8.545, 21.835], [9.491, 0.908, 18.161], [0.94, 9.801, 23.418], [6.191, 7.137, 22.315], [6.189, 3.252, 23.776], [2.73, 0.727, 18.52], [6.15, 4.618, 19.73], [8.194, 4.708, 18.026], [4.442, 6.019, 22.018], [2.69, 8.507, 23.789], [7.298, 0.436, 14.54], [4.668, 3.294, 14.304], [9.257, 7.514, 12.566], [7.542, 4.528, 11.005], [8.455, 3.954, 15.872], [9.469, 0.515, 14.316], [5.726, 1.269, 16.291], [0.851, 9.18, 14.038], [9.24, 6.206, 16.241], [4.447, 2.159, 18.258], [0.771, 4.594, 17.817], [9.396, 2.121, 16.494], [6.206, 6.0, 17.877], [10.495, 10.263, 16.46], [4.945, 7.463, 14.543], [0.856, 1.781, 15.625], [3.659, 5.797, 13.13], [6.247, 4.281, 16.347]]}, "structure_after_r2SCAN": {"cell_angstrom": [10.5, 10.5, 29.0], "elements": "Si O O O O O Si Si Si O O Si O O O O Si O Si O O Si Si O O O Si O O Si O O Si Si O Si O Si O O Si Si Si O O O O O Si O O O O O O O O O Si O O O Si O Si O Si O O O Si O Hf Hf Hf O O O O O O O O O O O O Hf Hf Hf O O Hf Hf Hf O Hf Hf O Hf Hf O O O O O Hf O O O Hf Hf O Hf O O O Hf O Hf O O O O O O O O Hf O O O O O O Hf Hf Hf O Hf O O O O Dy O Hg Hg Dy O O O O O O O Dy O Hg Dy Hg O", "tags": "111000101110100101011000000101000111100011001001010100101011011010010101222211222112211111121122212121211122111121112212211112222212212122211122111111111111111111", "positions_angstrom": [[1.589, 3.802, 10.871], [9.02, 5.275, 9.787], [7.674, 10.148, 12.396], [1.648, 9.165, 5.535], [3.771, 7.743, 5.157], [7.476, 1.032, 5.798], [1.221, 4.436, 15.704], [8.667, 5.42, 8.211], [8.363, 6.82, 14.768], [4.123, 0.203, 9.526], [5.991, 3.718, 11.76], [5.131, 8.196, 5.944], [11.052, 8.576, 11.374], [7.151, 5.95, 8.091], [3.136, 3.356, 7.1], [8.368, 6.31, 13.202], [9.757, 3.975, 6.188], [6.844, 6.982, 15.261], [4.71, 3.02, 7.072], [5.339, 9.548, 14.723], [1.787, 4.286, 9.317], [0.182, 9.459, 6.151], [2.316, 7.725, 5.853], [6.136, 0.165, 7.82], [9.752, 8.157, 5.813], [8.655, 4.036, 7.377], [6.038, 0.501, 6.26], [5.464, 9.3, 11.237], [9.465, 2.635, 5.383], [0.932, 1.553, 11.194], [4.958, 1.707, 6.134], [1.26, 6.576, 5.434], [10.224, 6.617, 5.998], [4.022, 9.369, 10.502], [0.098, 3.737, 14.757], [6.385, 0.111, 11.599], [2.93, 9.524, 11.698], [5.891, 5.716, 7.102], [1.317, 1.88, 8.402], [0.708, 3.971, 6.906], [5.446, 1.089, 9.034], [5.868, 2.707, 13.003], [0.189, 0.71, 8.56], [9.818, 6.382, 7.57], [7.278, 2.561, 13.856], [0.458, 9.828, 7.727], [9.933, 0.17, 5.435], [5.594, 1.12, 12.629], [9.016, 1.282, 6.151], [1.113, 0.62, 12.523], [6.062, 6.858, 5.928], [0.194, 0.528, 10.157], [9.345, 1.273, 7.772], [4.539, 5.926, 7.994], [3.69, 7.935, 9.773], [2.402, 7.455, 7.463], [1.843, 4.956, 11.906], [9.585, 5.311, 5.26], [1.449, 9.476, 12.347], [2.374, 2.32, 10.972], [4.741, 8.423, 7.515], [4.452, 10.05, 17.315], [10.412, 9.27, 14.754], [5.104, 2.772, 8.616], [4.514, 0.008, 15.693], [5.697, 9.625, 5.437], [1.774, 3.389, 7.971], [0.13, 2.991, 11.226], [5.662, 4.224, 6.502], [9.237, 8.213, 14.898], [3.788, 7.325, 8.27], [6.532, 1.02, 10.233], [4.283, 4.508, 22.807], [7.783, 9.761, 22.825], [6.033, 1.844, 21.71], [7.783, 0.729, 21.432], [2.594, 7.338, 19.544], [9.685, 9.826, 18.961], [6.034, 8.466, 23.194], [4.284, 3.255, 21.222], [7.786, 8.51, 21.24], [7.677, 10.185, 17.426], [6.01, 9.895, 19.344], [6.031, 5.656, 23.239], [6.03, 0.41, 23.246], [4.05, 4.686, 17.299], [7.637, 2.211, 17.699], [2.575, 6.118, 17.685], [4.372, 8.569, 19.086], [4.465, 3.186, 15.813], [6.025, 7.4, 19.538], [4.283, 0.728, 21.425], [9.501, 6.071, 17.891], [0.748, 3.391, 19.079], [4.282, 9.762, 22.822], [0.782, 0.729, 21.426], [0.783, 4.51, 22.812], [7.726, 3.594, 19.18], [4.285, 8.508, 21.238], [6.078, 0.888, 18.01], [7.781, 4.508, 22.81], [1.354, 9.644, 17.219], [2.533, 0.412, 23.243], [0.826, 1.782, 17.537], [6.001, 2.13, 19.626], [0.755, 7.153, 17.706], [2.534, 7.098, 21.719], [9.529, 3.216, 23.185], [9.522, 2.089, 19.479], [7.925, 7.358, 17.676], [4.23, 3.618, 19.153], [0.813, 8.594, 19.114], [9.536, 8.469, 23.195], [7.797, 8.715, 19.069], [9.633, 4.648, 19.406], [2.356, 3.245, 15.647], [7.783, 5.984, 21.427], [9.532, 1.847, 21.714], [4.177, 7.331, 17.481], [9.534, 7.099, 21.72], [2.535, 5.657, 23.24], [2.585, 9.849, 19.202], [3.029, 0.682, 15.6], [9.551, 7.38, 19.616], [2.408, 4.656, 19.204], [2.534, 3.217, 23.178], [0.778, 3.256, 21.228], [9.534, 0.412, 23.247], [2.533, 1.845, 21.708], [7.782, 3.256, 21.225], [2.009, 5.836, 15.664], [9.533, 5.657, 23.24], [0.784, 5.981, 21.426], [2.485, 2.096, 19.542], [0.783, 8.507, 21.238], [9.324, 0.948, 17.725], [0.783, 9.763, 22.821], [6.034, 7.099, 21.718], [6.032, 3.214, 23.179], [2.592, 0.814, 17.873], [5.956, 4.627, 19.159], [7.986, 4.736, 17.553], [4.284, 5.981, 21.421], [2.533, 8.469, 23.192], [7.521, 0.402, 14.413], [4.558, 3.136, 13.835], [9.695, 7.326, 12.103], [7.58, 4.412, 10.85], [8.284, 3.693, 15.556], [9.756, 0.061, 14.131], [5.632, 1.265, 15.826], [1.278, 8.932, 13.913], [9.208, 5.816, 15.71], [4.266, 2.136, 17.718], [0.574, 4.496, 17.265], [9.209, 1.706, 15.833], [6.082, 5.994, 17.261], [10.803, 9.998, 16.264], [5.015, 7.488, 13.966], [0.784, 1.647, 14.948], [3.41, 5.919, 12.806], [6.112, 4.221, 15.848]]}, "notes_on_the_results": {"known_limit": "Where our DFT code holds a lanthanide's 4f shell in the core, it uses pslibrary's PAW files with an added f projector. That projector was set by agreement with VASP, so a repeat in VASP isn't wholly independent. "}, "run_times": ["melt and quench of 2 cells with the learned potential PET-MAD, 64 runs (162 atoms): 2,277 to 5,205 s each on 4 vCPUs (AMD EPYC, Intel Xeon).", "r²SCAN relaxation in our DFT code, 122 runs (162 atoms): 187 to 1,549 s each on 16 vCPUs (AMD EPYC, Intel Xeon).", "HSE06 single point in our DFT code, 3 runs (162 atoms): 560 to 1,473 s each on 16 vCPUs (AMD EPYC, Intel Xeon)."]}